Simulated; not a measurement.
{"material": "amorphous W₆₅Al₁₉Ni₁₆", "family": "amorphous metals", "design": {"base": "W", "second": "Al", "second_percent": 19, "third": "Ni", "third_percent": 16, "fourth": null, "fourth_percent": 0}, "nominal_atomic_percent": {"Al": 19.0, "Ni": 16.0, "W": 65.0}, "method": "One cell of this glass, which learned potentials quenched from the melt and DFT then relaxed. One cell's values scatter about the glass's. So fast a quench leaves more disorder than a real glass has, and the composition may really crystallise or unmix. VASP then calculated the cells in r²SCAN at one k-point, without spin. A cell counts as relaxed if no force is over 0.15 eV/Å. A learned potential proposes how the ions follow a strain, and directions in which it slides are pinned. That can leave one cell's modulus a fifth too high. The moduli are Voigt's averages, an upper bound. Neighbours are counted within the mean of their solid-angle shells, and their means are over the atoms. The mean bond length is over all those pairs. The check against measurements used each kind of bond's median instead, and not this mean. The formation energy is from the elements' crystals and molecules, whose runs had their own cutoff and k-meshes, with no correction.", "check_against_measurements": {"summary": "Against measurements on amorphous metals, this method's mean error, and its root-mean-square error in a change, were: density 3% high and 9% (31 cases); Young's modulus 9% low and 17% (58 cases, and 2 with no value). Over amorphous materials of all sorts, they were 1% high and 2% for 50 bond lengths, and 1% high and 13% for 53 coordination numbers. No formation energy or thermal conductivity was compared. Magnetisations were compared almost only for alloys rich in Fe, Co and Ni. The spins start parallel, so a dilute alloy can keep a moment here and really be no ferromagnet, as Co₄₅Y₅₅ did, with 0.12 T.", "properties": {"density": {"bar": "missed, with an error in a change of 9%, against a bar of 5.5% and 80% for predicting no change", "least_change_taken_as_resolved": "10%"}, "Young's modulus": {"bar": "missed, with an error in a change of 17% (20% among films), against a bar of 11% and 81% for predicting no change", "least_change_taken_as_resolved": "22%"}}}, "atoms_in_the_cell": {"Al": 18, "Ni": 16, "W": 63}, "density_g_per_cm3": 14.817, "youngs_modulus_gpa": null, "mean_coordination": 12.392, "mean_bond_length_angstrom": 2.806, "formation_energy_ev_per_atom": 0.191, "bulk_modulus_gpa": null, "shear_modulus_gpa": null, "failures": [], "structure_from_the_learned_potential": {"cubic_cell_side_angstrom": 11.348, "positions_angstrom": {"Al": [[0.076, 10.102, 0.019], [0.409, 8.56, 3.213], [1.272, 6.257, 7.093], [10.153, 8.841, 7.282], [1.274, 3.823, 7.636], [7.672, 4.183, 6.07], [4.456, 1.779, 5.783], [7.823, 3.574, 3.642], [5.88, 1.871, 3.397], [5.288, 9.027, 7.043], [2.312, 1.982, 1.373], [9.821, 3.869, 9.428], [4.089, 0.155, 0.273], [10.861, 6.881, 5.302], [2.603, 6.496, 10.431], [7.746, 10.051, 3.035], [10.063, 6.339, 11.076], [7.123, 9.298, 0.285]], "Ni": [[7.345, 2.909, 1.442], [10.198, 3.487, 3.023], [0.438, 7.912, 0.557], [9.304, 0.077, 4.763], [5.302, 7.056, 8.804], [9.389, 5.203, 4.512], [7.82, 4.406, 10.918], [10.85, 2.25, 7.676], [5.605, 3.861, 4.83], [10.298, 9.332, 5.008], [1.05, 3.802, 2.116], [0.895, 5.509, 0.347], [0.339, 5.389, 9.211], [10.588, 10.61, 2.725], [1.283, 10.676, 4.328], [7.045, 5.8, 4.092]], "W": [[1.854, 1.368, 8.141], [8.163, 2.349, 8.044], [4.843, 7.279, 0.333], [4.883, 9.443, 1.957], [5.921, 4.945, 1.69], [8.577, 5.503, 1.865], [6.789, 7.467, 2.11], [3.202, 4.784, 1.119], [8.641, 1.985, 11.012], [8.201, 6.948, 6.251], [6.007, 8.167, 4.524], [8.826, 1.289, 2.718], [3.414, 3.42, 3.388], [9.058, 10.948, 0.69], [0.046, 0.041, 6.293], [10.072, 4.675, 6.965], [7.358, 6.873, 10.704], [2.514, 7.486, 1.748], [1.719, 0.605, 10.599], [3.535, 2.684, 10.131], [5.719, 5.939, 6.329], [0.881, 10.281, 8.589], [9.523, 9.182, 9.956], [3.595, 5.173, 8.271], [7.469, 11.257, 9.787], [9.417, 6.638, 8.551], [5.173, 4.886, 10.404], [8.896, 7.68, 3.748], [4.831, 2.59, 1.106], [5.491, 3.388, 7.648], [6.133, 0.174, 7.535], [2.659, 9.309, 10.89], [3.865, 11.275, 8.848], [1.328, 8.757, 6.074], [1.891, 6.379, 4.153], [3.568, 7.317, 6.095], [3.14, 10.691, 6.288], [7.299, 1.509, 5.614], [0.517, 4.243, 4.842], [9.801, 2.468, 5.411], [6.486, 0.407, 1.201], [5.202, 9.362, 9.926], [10.259, 3.819, 0.65], [3.254, 4.401, 5.836], [3.45, 0.589, 3.415], [0.496, 7.889, 9.34], [10.458, 0.744, 9.657], [6.136, 2.294, 10.077], [11.074, 6.027, 2.526], [9.107, 11.254, 7.579], [7.53, 8.744, 8.445], [0.496, 1.561, 3.479], [7.248, 5.141, 8.498], [4.467, 6.189, 3.517], [7.707, 9.721, 5.842], [5.475, 10.784, 4.677], [1.914, 10.572, 1.828], [11.102, 1.329, 1.038], [2.997, 8.4, 8.426], [1.09, 3.286, 10.487], [1.787, 1.901, 5.58], [9.398, 8.335, 1.345], [3.149, 9.011, 3.924]]}}, "structure_relaxed_by_dft": {"cubic_cell_side_angstrom": 11.338, "positions_angstrom": {"Al": [[0.112, 9.898, 0.031], [0.445, 8.545, 3.186], [1.288, 6.267, 7.079], [10.171, 8.924, 7.251], [1.201, 3.808, 7.545], [7.627, 4.138, 6.077], [4.425, 1.833, 5.739], [7.828, 3.56, 3.651], [5.902, 1.858, 3.335], [5.245, 9.117, 6.989], [2.177, 2.173, 1.3], [9.759, 4.031, 9.52], [4.119, 0.18, 0.306], [10.879, 6.924, 5.31], [2.559, 6.517, 10.49], [7.682, 10.087, 3.009], [10.118, 6.238, 11.071], [7.076, 9.282, 0.287]], "Ni": [[7.378, 2.917, 1.4], [10.167, 3.582, 3.247], [0.527, 7.702, 0.516], [9.319, 0.116, 4.715], [5.298, 7.005, 8.764], [9.359, 5.293, 4.602], [7.824, 4.347, 10.886], [10.751, 2.276, 7.881], [5.622, 3.829, 4.799], [10.374, 9.388, 4.966], [1.12, 3.99, 2.454], [0.917, 5.206, 0.33], [0.43, 5.37, 9.198], [10.579, 10.511, 2.687], [1.232, 10.712, 4.296], [7.05, 5.818, 4.082]], "W": [[1.849, 1.368, 8.039], [8.128, 2.402, 8.147], [4.898, 7.279, 0.33], [4.891, 9.488, 1.972], [5.916, 4.976, 1.693], [8.554, 5.472, 1.845], [6.807, 7.474, 2.126], [3.217, 4.908, 1.202], [8.742, 1.956, 10.95], [8.154, 6.943, 6.264], [6.013, 8.158, 4.526], [8.835, 1.298, 2.638], [3.466, 3.446, 3.41], [9.064, 10.866, 0.638], [0.03, 0.091, 6.341], [10.004, 4.692, 7.0], [7.426, 6.842, 10.711], [2.576, 7.523, 1.782], [1.764, 0.516, 10.595], [3.438, 2.7, 10.098], [5.717, 5.941, 6.337], [1.03, 10.228, 8.602], [9.465, 9.041, 9.938], [3.512, 5.109, 8.367], [7.459, 11.226, 9.785], [9.501, 6.696, 8.542], [5.2, 4.875, 10.378], [8.909, 7.713, 3.766], [4.778, 2.666, 1.09], [5.394, 3.417, 7.648], [6.113, 0.244, 7.548], [2.694, 9.293, 10.875], [3.891, 11.316, 8.895], [1.382, 8.784, 6.046], [1.897, 6.375, 4.129], [3.586, 7.277, 6.106], [3.116, 10.798, 6.256], [7.263, 1.485, 5.555], [0.507, 4.299, 4.941], [9.8, 2.473, 5.537], [6.527, 0.464, 1.149], [5.222, 9.297, 9.824], [10.252, 3.681, 0.897], [3.254, 4.411, 5.871], [3.432, 0.643, 3.347], [0.505, 7.849, 9.281], [10.449, 0.498, 9.584], [6.119, 2.246, 10.117], [11.04, 6.039, 2.5], [8.969, 11.312, 7.484], [7.503, 8.756, 8.313], [0.349, 1.579, 3.363], [7.26, 5.15, 8.478], [4.499, 6.088, 3.658], [7.7, 9.745, 5.77], [5.398, 10.843, 4.685], [1.959, 10.558, 1.818], [11.112, 1.128, 0.896], [3.064, 8.388, 8.418], [0.859, 3.032, 10.164], [1.715, 1.903, 5.468], [9.403, 8.286, 1.316], [3.165, 9.055, 3.941]]}}, "notes_on_the_results": {"why_null": "Values of youngs_modulus_gpa, bulk_modulus_gpa and shear_modulus_gpa that aren't known to be sound are left out."}, "run_times": ["melt and quench on the learned potential PET-MAD-S 1.6, 6 runs (97 to 103 atoms): 3,681 to 5,333 s each on 4 vCPUs (Intel Xeon).", "r²SCAN relaxation in VASP, 6 runs (97 to 103 atoms): 1,267 to 2,462 s each on 16 vCPUs (AMD EPYC, Intel Xeon).", "r²SCAN elastic constants in VASP, 6 runs (97 to 103 atoms): 1,863 to 4,228 s each on 16 vCPUs (AMD EPYC, Intel Xeon)."]}